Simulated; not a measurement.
{"formula": "BaPtTeO6", "space_group": "P312", "property": "Pockels effect", "method": {"name": "r²SCAN perturbation theory for χ⁽²⁾, the Raman tensors, the Born charges and the vibrations at Γ, in a clamped cell at 0 K and at low optical frequency", "program": "The DFT code, with our own scripts for combining those by Veithen, Gonze and Ghosez's formula", "known_error": "In our tests on ten bulk crystals with gaps over 1.5 eV in r²SCAN, a main entry was typically 16% from the measured one and 0.6 to 1.3 times it, but three or four times off against films of AlN and GaN, and other entries were rougher."}, "notes": ["r is in Voigt's notation, with x along a and z along c. Symmetry gives the entries that aren't listed, and all change sign in the inverted crystal.", "Each largest value is over all polarisations of the light and directions of the field. The field's sense, which isn't given, is the one that makes r positive, and its parts' signs follow that.", "A field E changes the refractive index n by −n³rE/2.", "The values leave out spin–orbit coupling.", "The remaining notes are on the crystal's structure and ground state.", "In our tests on compounds of Rh, Ir, Pd, Pt or Au with oxygen or a halogen, the gap in r²SCAN was typically 30 to 50% narrower than HSE06's, which may itself be too wide.", "With spin–orbit coupling a gap in r²SCAN is usually too narrow, so it needn't be nearer the real one than the gap without."], "values": {"largest_r_pm_per_V": 0.46, "largest_n3r_pm_per_V": 4.07, "largest_n3r_over_the_permittivity_along_the_field_pm_per_V": 0.4, "of_the_largest_r": {"light_polarised": "at θ = 69° from z and φ = 0° from x", "field": "at θ = 90° from z and φ = 90° from x", "electrons_part_pm_per_V": 0.44, "ions_part_pm_per_V": 0.01, "clamped_permittivity_along_the_field": 10.2, "vibrations_that_give_most": [{"frequency_cm-1": 90, "part_pm_per_V": -0.31, "kinetic_energy": "75% on Ba and 12% on Pt"}, {"frequency_cm-1": 291, "part_pm_per_V": 0.2, "kinetic_energy": "49% on Te, 40% on Pt and 11% on O"}, {"frequency_cm-1": 495, "part_pm_per_V": 0.2, "kinetic_energy": "88% on O"}]}, "r_pm_per_V": {"r22": -0.39, "r41": -0.17}, "electrons_parts_pm_per_V": {"r22": -0.51, "r41": 0.0}, "ions_parts_pm_per_V": {"r22": 0.12, "r41": -0.17}, "refractive_indices_for_light_polarised": {"across c": 2.112, "along c": 1.775}}, "structure": {"cell": {"a": 5.255, "c": 5.831}, "sites": [["Ba", "1a", 0, 0, 0], ["Pt", "1d", "1/3", "2/3", 0.5], ["Te", "1f", "2/3", "1/3", 0.5], ["O", "6l", 0.3773, 0.01, 0.6865]], "relaxed_in": "r²SCAN", "starting_structure": "a calculated one, made by putting other elements into a structure from the Materials Project or the Crystallography Open Database and relaxing it with the learned potential PET-OMat"}, "ground_state": {"method": "r²SCAN", "program": "dft", "energy_above_hull_meV_per_atom": 0, "magnetic_order": "none"}, "notes_on_the_results": {"notes": ["The electrons' response keeps r²SCAN's own gap, which is about 2.7 eV on its k-mesh, though a mesh can miss the band edges. The cell is clamped, as above its acoustic resonances, so the part that a piezoelectric strain adds is left out.", "The product n³r is largest for about the same light and field as r.", "The ratio of n³r to the clamped permittivity along the field is largest for about the same light and field as r."]}, "run_times": {"this_property": ["r²SCAN DFPT Raman tensors and χ⁽²⁾ with their ground state (9 atoms, 100 k-points, further k-points of its own for the field's response): 27 s on 16 vCPUs (AMD EPYC).", "r²SCAN DFPT Γ-point phonons, permittivity and Born charges with their ground state (9 atoms, 5×5×5 k-mesh, further k-points of its own for the field's response): 23 s on 16 vCPUs (AMD EPYC).", "Together these used 13 vCPU-minutes."]}}